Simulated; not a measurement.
{"formula": "Ag2SO4", "space_group": "I-42m", "property": "orbital make-up of the electronic states", "method": {"name": "r²SCAN, with Löwdin's projections of the states", "program": "our DFT code", "known_error": "In our tests on 61 crystals, our DFT code and VASP agreed within 0.05 eV on a centre and 1 point on a share nine times in ten, but another choice of orbitals often changes a share by 10 to 60% of itself, and typically moves a centre by 0.1 eV, or by 0.3 for an early metal's d and 0.7 for a metal's p."}, "notes": ["Our DFT code projects the states on free atoms' orbitals, made orthogonal by Löwdin's method, and our own script averages over energy, so counts and shares are approximate.", "A shell's centre is the mean energy of the middle 80% of its filled states, over all its element's atoms, and its marks are the means around their 10% and 90% points. Its count includes its share of the bonds, so a formally empty shell has one too.", "What a shell has below the lowest energy that is counted, as in the 2s bands of N, O and F, is left out, so its count can be short.", "Energies are from the valence-band top, and states are counted down to −12 eV. A shell may have gaps between its marks, so its centre is a mean and needn't be a level. Weight in a distant band can pull a mark far out, and the centre too.", "The shares of the highest filled and the lowest empty state are means over any states that are degenerate with them. Those within 0.3 eV can differ, since a flatter band nearby can outweigh that state.", "The remaining notes are on the crystal's structure and ground state.", "r²SCAN puts Cu's and Ag's filled d levels too high, so such a compound's gap is typically 0.8 to 1.5 eV too narrow, and can close."], "caution": "Some of these results are doubtful; see the notes after them.", "values": {"filled_shells": {"Ag 4d": {"electrons_per_atom": 9.9, "centre_eV": -2.32, "lower_mark_eV": -4.0, "upper_mark_eV": -1.2}, "S 3p": {"electrons_per_atom": 1.2, "centre_eV": -7.89, "lower_mark_eV": -8.2, "upper_mark_eV": -5.0}, "O 2p": {"electrons_per_atom": 4.9, "centre_eV": -4.75, "lower_mark_eV": -8.4, "upper_mark_eV": -1.6}}, "shares_within_0.3_eV_of_the_valence_band_top_percent": {"Ag 4d": 52, "O 2p": 46, "the rest": 1}, "shares_within_0.3_eV_of_the_conduction_band_bottom_percent": {"Ag 4d": 5, "O 2p": 2, "the rest": 92}, "shares_of_the_highest_filled_state_percent": {"Ag 4d": 50, "O 2p": 49, "the rest": 1}, "shares_of_the_lowest_empty_state_percent": {"Ag 4d": 5, "the rest": 95}}, "structure": {"cell": {"a": 5.953, "c": 5.959}, "sites": [["Ag", "4d", 0, 0.5, 0.25], ["S", "2a", 0, 0, 0], ["O", "8i", 0.1459, 0.1459, 0.141]], "relaxed_in": "r²SCAN", "starting_structure": "a calculated one from the Alexandria database"}, "ground_state": {"method": "r²SCAN", "program": "our DFT code", "energy_above_hull_meV_per_atom": 26, "magnetic_order": "none"}, "notes_on_the_results": {"notes": ["The rest of the states lies in shells that aren't named, such as most elements' outer s, or in no orbital, as between the atoms. At the conduction-band bottom it is so large that the named shells are a poor description. Most metals' empty p shells aren't projected on, so their neighbours' counts and shares take in part of that weight.", "The remaining notes are on the crystal's structure and ground state.", "The crystal lies 26 meV per atom above another structure of this formula, one from the Materials Project in space group Fddd."]}, "run_times": {"this_property": ["Our DFT code, r²SCAN single point with density of states (7 atoms, 6×6×6 k-mesh, 13×13×13 k-mesh for the density of states): 30 s on 4 vCPUs (AMD EPYC)."]}}